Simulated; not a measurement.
{"formula": "In4SnS7", "space_group": "Pc", "property": "Mössbauer parameters", "of": {"nucleus": "119Sn"}, "method": {"name": "r²SCAN+rVV10", "program": "dft", "known_error": "In our tests its isomer shifts missed 27 measured ones by 0.12 mm/s on average, and its splittings were typically a quarter off, and too large for tin(II)."}, "notes": ["The parameters are for atoms at rest. Velocities are for the γ ray of 23.87 keV. The splitting has the sign of eQVzz, for the excited level's tabulated quadrupole moment Q of −132 mb (Stone, IAEA, INDC(NDS)-0833, 2021).", "The isomer shift is against CaSnO₃ or SnO₂, from the density at the nucleus by a straight line that is fitted to the measured shifts of 27 sites. How well it ranks similar crystals hasn't been tested.", "Spin–orbit coupling is left out, which can move the gradients at and beside In and Sn. In our tests it moved some heavy elements' by next to nothing, and Bi's in Bi₂Se₃ by over half.", "The remaining notes are on the crystal's structure and ground state.", "The gap in r²SCAN+rVV10 is typically 20 to 30% too narrow, by our tests."], "values": {"sites": {"Sn": {"isomer_shift_mm_per_s": 3.44, "quadrupole_splitting_mm_per_s": 1.25, "Vzz_1e21_V_per_m2": -14.4, "asymmetry": 0.52, "Vzz_axis": "along b"}}}, "structure": {"cell": {"a": 7.735, "b": 6.812, "c": 13.217, "beta": 108.24}, "sites": [["In", "2a", 0, 0.071, 0], ["In", "2a", 0.2598, 0.415, 0.5164], ["In", "2a", 0.3919, 0.26, 0.2541], ["In", "2a", 0.5151, 0.0849, 0.0058], ["Sn", "2a", 0.8715, 0.3522, 0.2113], ["S", "2a", 0.1021, 0.0708, 0.2003], ["S", "2a", 0.2178, 0.2536, 0.9284], ["S", "2a", 0.3756, 0.3972, 0.7071], ["S", "2a", 0.506, 0.2631, 0.4535], ["S", "2a", 0.6303, 0.0727, 0.2047], ["S", "2a", 0.7421, 0.2934, 0.9684], ["S", "2a", 0.9619, 0.2643, 0.4304]], "relaxed_in": "r²SCAN+rVV10", "starting_structure": "a guess, made by putting other elements into another crystal's structure, and relaxing or resizing it with learned potentials"}, "ground_state": {"method": "r²SCAN+rVV10", "program": "dft", "energy_above_hull_meV_per_atom": 65, "magnetic_order": "none"}, "notes_on_the_results": {"notes": ["By Löwdin's projections, Sn's valence shell holds 1.83 s and 1.61 p electrons, of which the p orbital along the axis of Vzz holds 0.66 electrons, and the two across it 0.47 each on average. These counts move charge from anions to cations, so they compare only between sites with like neighbours, and to about 0.03 electron. In our tests an imbalance of under 0.2 electron followed the gradient poorly. In a few test crystals an s electron was worth about +3.6 mm/s of shift, and a p electron −0.4."]}, "run_times": {"this_property": ["r²SCAN+rVV10 single point with electric field gradients (24 atoms, 60 k-points): 22 s on 16 vCPUs (AMD EPYC).", "r²SCAN+rVV10 single point (24 atoms, 60 k-points): 33 s on 16 vCPUs (AMD EPYC).", "Together these used 15 vCPU-minutes."]}}